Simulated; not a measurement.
{"formula": "Hf2Co", "space_group": "Fd-3m", "property": "relaxed structure and formation energy", "method": {"name": "r²SCAN", "program": "dft", "known_error": "On alloys and other crystals with few anions or none in our tests, it missed measured formation enthalpies by 0.05 eV per atom and volumes by 1.5% on average. Its competing phases and elements may have used any of our builds. Put on one zero, their energies agreed within 0.13 meV per atom in nine of ten, but about one magnetic run in fifty ended in another state."}, "notes": ["A learned potential took the relaxation's first steps, and DFT finished it. No distortion of lower symmetry was looked for, except any that an order of spins or orbitals brings, so the crystal may be unstable against one.", "The values with spin–orbit coupling rest on a further run, with no atom moved. All the others leave it out.", "The hull is built from a list of measured and predicted phases of these elements, in the same method. Most of those were relaxed by a learned potential and then loosely by DFT, which in a few left the potential's cell as it was.", "In our tests the cohesive energies of 22 transition metals missed by 0.4 eV per atom on average, and a compound carries its elements' errors in proportion.", "The states at the Fermi level are averaged over about 0.1 eV.", "A label such as Hf1 counts that element's sites, in the structure's order.", "The formation energy is relative to hcp Hf and ferromagnetic fcc Co (lower in r²SCAN than its usual form).", "A real form can lie above another if it is made at high pressure or temperature. DFT can also misrank two forms, as r²SCAN puts rutile above anatase, and hcp Co above bcc.", "r²SCAN puts the magnetic metals Cr, Fe and Co too low in energy beside many of their compounds, so one that has been made can seem unstable, most of all where that element is among its competing phases. In our tests, the formation energies of CoSb, Co₂P, Zr₂Co, HfCo₂, FeGe, FeSi and Cr₃Si lay about 0.1 to 0.2 eV per atom above measured ones, but those of Pt's alloys with Cr or Fe (CrPt₃, FePt, FePt₃ and Fe₃Pt) lay about as far below."], "values": {"formation_energy_eV_per_atom": -0.19, "energy_above_hull_meV_per_atom": 85, "cohesive_energy_eV_per_atom": 6.01, "band_gap_eV": 0.0, "states_at_fermi_level_per_eV_per_atom": 0.8, "unenhanced_sommerfeld_coefficient_mJ_per_K2_per_mol_of_atoms": 1.89, "density_g_per_cm3": 12.91, "volume_Å3_per_atom": 17.83, "magnetic_order": "none", "formation_energy_with_spin_orbit_eV_per_atom": -0.2, "band_gap_with_spin_orbit_eV": 0.0, "states_at_fermi_level_with_spin_orbit_per_eV_per_atom": 0.93, "dimensions_of_bonding": 3, "is_polar": false, "nearest_neighbours_Å": {"Hf–Co": 2.62}, "neighbours": {"Hf1": "6 Co at 2.70 Å and 6 Hf at 3.08 Å [icosahedron]", "Hf2": "4 Co (2 at 2.62 and 2 at 3.05 Å, the nearest two 162° apart) and 10 Hf (2 at 3.08, 4 at 3.17 and 4 at 3.18 Å)", "Co": "9 Hf (3 at 2.62, 3 at 2.70 and 3 at 3.05 Å) and 3 Co at 3.29 Å [icosahedron]"}, "lowest_mixture_of_other_formulas": [{"formula": "HfCo", "space_group": "Pm-3m", "share_of_atoms": 0.667, "formation_energy_eV_per_atom": -0.412, "structure_is_from": "the Materials Project"}, {"formula": "Hf", "share_of_atoms": 0.333}], "energy_above_that_mixture_meV_per_atom": 85}, "measured": ["Measured: band gap 0 eV (E9_3, a metal, no gap)."], "structure": {"origin_choice": 2, "cell": {"a": 11.963}, "sites": [["Hf", "16c", 0, 0, 0], ["Hf", "48f", 0.4372, 0.125, 0.125], ["Co", "32e", 0.2223, 0.2223, 0.2223]], "relaxed_in": "r²SCAN", "before_relaxation": {"source": "a calculated one from the Materials Project", "space_group": "Fd-3m", "origin_choice": 2, "cell": {"a": 11.94}, "sites": [["Hf", "16c", 0, 0, 0], ["Hf", "48f", 0.4373, 0.125, 0.125], ["Co", "32e", 0.2226, 0.2226, 0.2226]]}}, "notes_on_the_results": {"notes": ["Another structure of this formula, one built by analogy in space group I4/mcm, lies 14 meV per atom below the crystal. That structure has a formation energy of −0.205 eV per atom and 17.8 Å³ per atom, and is listed with 6 atoms in its primitive cell. On its own mesh of k-points, that structure's gap is zero in r²SCAN.", "The relaxed crystal is itself among the listed phases, one from the Materials Project, and the Materials Project or the COD lists a sample in its space group.", "No lower state came from starting with parallel or opposed spins."]}, "run_times": {"relaxation_and_ground_state": ["r²SCAN single point, 12 runs: from 13 s (24 atoms, 108 k-points, light settings) to 7.7 min (48 atoms, 64 k-points, spin-polarised, light settings) on 4 vCPUs, summing to 18 min.", "r²SCAN single point (48 atoms, 54 k-points, spin-polarised, light settings): 2.3 min on 16 vCPUs (AMD EPYC).", "r²SCAN relaxation (24 atoms, 5×5×5 k-mesh, 3 steps): 28 s on 4 vCPUs (Intel Xeon 6975P-C).", "r²SCAN single point with band energies (24 atoms, 5×5×5 k-mesh, bands at 29 k-points): 36 s on 4 vCPUs (Intel Xeon 6975P-C).", "r²SCAN single point with density of states (24 atoms, 4×4×4 k-mesh, 8×8×8 k-mesh for the density of states): 26 s on 4 vCPUs (Intel Xeon 6975P-C).", "r²SCAN+SOC single point with density of states (24 atoms, 4×4×4 k-mesh, 8×8×8 k-mesh for the density of states): 3.5 min on 4 vCPUs (Intel Xeon 6975P-C).", "Together these used 2.1 vCPU-hours."]}}